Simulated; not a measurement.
{"formula": "Y3(SeO3)4F", "space_group": "P6_3", "property": "relaxed structure and formation energy", "method": {"name": "r²SCAN", "program": "dft", "known_error": "On oxides and halides in our tests, it missed measured formation enthalpies by 0.07 eV per atom and volumes by 1% on average. Its competing phases and elements may have used any of our builds. Put on one zero, their energies agreed within 0.13 meV per atom in nine of ten, but about one magnetic run in fifty ended in another state."}, "notes": ["A learned potential took the relaxation's first steps, and DFT finished it. No distortion of lower symmetry was looked for, except any that an order of spins or orbitals brings, so the crystal may be unstable against one.", "The hull is built from a list of measured and predicted phases of these elements, in the same method. Most of those were relaxed by a learned potential and then loosely by DFT, which in a few left the potential's cell as it was.", "In our tests the cohesive energies of 22 transition metals missed by 0.4 eV per atom on average, and a compound carries its elements' errors in proportion.", "A label such as Se1 counts that element's sites, in the structure's order.", "The formation energy is relative to hcp Y (ferromagnetic in r²SCAN, unlike the real metal; the moments lower that metal by about 40 meV per Y atom), trigonal Se, O₂ molecules and F₂ molecules.", "Our list of phases has no other structure of this formula, so none was compared.", "The gap in r²SCAN is typically 20 to 30% too narrow, by our tests."], "structure": {"cell": {"a": 10.061, "c": 7.198}, "sites": [["Y", "6c", 0.0704, 0.5249, 0], ["Se", "2b", "1/3", "2/3", 0.594], ["Se", "6c", 0.1371, 0.3013, 0.277], ["O", "6c", 0.0879, 0.4423, 0.2959], ["O", "6c", 0.0834, 0.7229, 0.435], ["O", "6c", 0.1315, 0.769, 0.071], ["O", "6c", 0.1607, 0.5454, 0.6988], ["F", "2b", "1/3", "2/3", 0.0298]], "relaxed_in": "r²SCAN", "before_relaxation": {"source": "a guess, made by putting other elements into another crystal's structure, and relaxing or resizing it with learned potentials", "space_group": "P6_3", "cell": {"a": 10.076, "c": 7.219}, "sites": [["Y", "6c", 0.0712, 0.5252, 0], ["Se", "2b", "1/3", "2/3", 0.5928], ["Se", "6c", 0.1374, 0.3004, 0.2735], ["O", "6c", 0.0839, 0.4379, 0.2945], ["O", "6c", 0.0851, 0.7201, 0.4282], ["O", "6c", 0.1357, 0.7722, 0.0658], ["O", "6c", 0.1614, 0.5442, 0.6979], ["F", "2b", "1/3", "2/3", 0.0362]]}}, "values": {"formation_energy_eV_per_atom": -2.207, "energy_above_hull_meV_per_atom": 0, "cohesive_energy_eV_per_atom": 5.08, "band_gap_eV": 5.23, "gap_is_direct": false, "least_direct_gap_eV": 5.24, "density_g_per_cm3": 4.18, "volume_Å3_per_atom": 15.77, "magnetic_order": "none", "dimensions_of_bonding": 3, "is_polar": true, "nearest_neighbours_Å": {"Se–O": 1.67, "Y–O": 2.23, "Y–F": 2.3}, "neighbours": {"Y": "7 O (6 at 2.23 to 2.51 and 1 at 2.86 Å) and 1 F at 2.30 Å", "Se1 and Se2": "3 O at 1.67 to 1.73 Å [SeO₃ trigonal pyramid]", "O1 and O4": "1 Se at 1.72 to 1.73 Å and 2 Y at 2.31 to 2.51 Å", "O2": "1 Se at 1.67 Å and 1 Y at 2.23 Å", "O3": "1 Se at 1.70 Å and 2 Y at 2.27 and 2.86 Å", "F": "3 Y at 2.30 Å"}, "shortest_distances_of_other_pairs_Å": {"Y–Y": 3.81}, "lowest_mixture_of_other_formulas": [{"formula": "Y2(SeO3)3", "space_group": "P-1", "share_of_atoms": 0.7, "formation_energy_eV_per_atom": -2.039, "structure_is_by_analogy": true}, {"formula": "Y(SeO3)F", "space_group": "P2_1/c", "share_of_atoms": 0.3, "formation_energy_eV_per_atom": -2.584, "structure_is_from": "the Materials Project"}], "energy_above_that_mixture_meV_per_atom": -5}, "notes_on_the_results": {"notes": ["Through its 7 O and 1 F, Y shares edges with 4 Y and 1 Se, and corners with 5 Se. Through its 3 O, Se1 shares corners with 6 Y. Through its 3 O, Se2 shares an edge with 1 Y, and corners with 3 Y.", "The relaxed crystal is itself among the listed phases, one built by analogy with a form of Lu₃Se₄O₁₂F.", "No moments survive from a start with parallel spins.", "The band gap is indirect, from M to Γ. The least direct gap lies at Γ."]}, "run_times": {"relaxation_and_ground_state": ["The learned potential PET-MAD, first guess at the structure, which DFT may not use (40 atoms): 20 s on 4 vCPUs (Intel Xeon).", "r²SCAN single point, 2 runs (40 atoms): 20 s (96 k-points) and 21 s (36 k-points, spin-polarised) on 16 vCPUs (AMD EPYC).", "r²SCAN relaxation (40 atoms, 36 k-points, 6 steps): 24 s on 16 vCPUs (AMD EPYC).", "r²SCAN single point with band energies, 2 runs (40 atoms, 36 k-points): 24 s (bands at 22 k-points) and 27 s (bands at 28 k-points) on 16 vCPUs (AMD EPYC).", "Together these used 32 vCPU-minutes."]}}